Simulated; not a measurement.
{"formula": "Mg6PtAg3", "space_group": "P2_1/m", "property": "electric field gradients and quadrupole couplings", "method": {"name": "r²SCAN", "program": "dft", "known_error": "In our tests on 74 crystals, 83 quadrupole couplings of various elements lay typically 10% from the measured ones, and within 25% four times in five, though small ones can be far off."}, "notes": ["Spin–orbit coupling is left out, which can move the gradients at and beside Pt. In our tests it moved some heavy elements' by next to nothing, and Bi's in Bi₂Se₃ by over half."], "caution": "Some of these results are doubtful; see the notes after them.", "structure": {"cell": {"a": 8.21, "b": 4.588, "c": 9.875, "beta": 104.03}, "sites": [["Mg", "2e", 0.0398, 0.25, 0.4023], ["Mg", "2e", 0.2735, 0.25, 0.9944], ["Mg", "2e", 0.3535, 0.25, 0.2946], ["Mg", "2e", 0.4344, 0.25, 0.6049], ["Mg", "2e", 0.6428, 0.25, 0.1768], ["Mg", "2e", 0.8589, 0.25, 0.8128], ["Pt", "2e", 0.56, 0.25, 0.8803], ["Ag", "2e", 0.1466, 0.25, 0.7033], ["Ag", "2e", 0.743, 0.25, 0.5065], ["Ag", "2e", 0.9551, 0.25, 0.1039]], "relaxed_in": "r²SCAN", "starting_structure": "a calculated one from the Alexandria database"}, "values": {"sites": null}, "ground_state": {"method": "r²SCAN", "program": "dft", "energy_above_hull_meV_per_atom": 47, "magnetic_order": "none"}, "notes_on_the_results": {"notes": ["The gradients are for atoms at rest. Vzz is the tensor's principal value of largest size, in 10²¹ V/m², and η its asymmetry. A site's number counts its element's sites in the structure's order. None is given as a value, since a gradient at Pt didn't settle.", "The gradient at Pt didn't settle, since its Vzz of about −1.58 changes by 0.83 on a coarser mesh of k-points.", "Vzz at other sites: Mg1 +0.27, Mg2 −0.50, Mg3 +0.59, Mg4 −0.98, Mg5 −0.58 (with η = 0.81, so of unsure sign), Mg6 −1.09, Ag1 +0.76, Ag2 +1.55, Ag3 −0.47. Vzz at Ag1 and Ag3 is unsure, since it changes much with the k-points.", "At another element's site that isn't called unsure, a coarser mesh of k-points may change the gradient by up to a quarter, or by 0.04 × 10²¹ V/m² where it is small."]}, "run_times": {"this_property": ["r²SCAN single point with electric field gradients, 2 runs (20 atoms, 800 eV cutoff): 67 s (240 k-points) and 2.6 min (540 k-points) on 16 vCPUs (Intel Xeon)."]}}